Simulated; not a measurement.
{"formula": "WO(PO4)", "space_group": "C2/c", "property": "a calculation that gave no result", "of": {"calculation": "magnetocrystalline anisotropy", "settings": {"functional": "r2SCAN", "self-consistent": false}}, "method": {"name": "magnetocrystalline anisotropy, for the crystal as relaxed in r²SCAN+U (U = 3 eV on W)", "program": "dft"}, "notes": ["The remaining notes are on the crystal's structure and ground state.", "The gap in r²SCAN+U may be too narrow, but a U on Mo or W can also open a gap in a crystal that is really a metal.", "The magnetic orders were compared without spin–orbit coupling, which is strong on W, and can change which is lowest.", "r²SCAN+U can choose the wrong magnetic order, or give one to a crystal that really has none.", "A U can give moments to a compound with one d electron that really has none, as it does the metal SrVO₃, and VO₂, whose ions really pair."], "structure": {"cell": {"a": 7.436, "b": 7.293, "c": 7.34, "beta": 120.05}, "sites": [["W", "4a", 0, 0, 0], ["P", "4e", 0, 0.3836, 0.25], ["O", "4e", 0, 0.9372, 0.25], ["O", "8f", -0.0076, 0.2613, 0.0761], ["O", "8f", 0.1897, 0.5095, 0.3415]], "relaxed_in": "r²SCAN+U (U = 3 eV on W)", "starting_structure": "a calculated one from the Alexandria database"}, "ground_state": {"method": "r²SCAN+U", "program": "dft", "energy_above_hull_meV_per_atom": 15, "magnetic_order": "antiferromagnetic"}, "notes_on_the_results": {"notes": ["The anisotropy is not settled, since r²SCAN loses the gap that the crystal has in its ground state; and since the spins' response to spin–orbit coupling could not be solved in second variation. The finest k-mesh has 125 points, with a smearing of 0.1 eV.", "The remaining notes are on the crystal's structure and ground state.", "The crystal lies 15 meV per atom above another structure of this formula, one from the Materials Project in space group P2_12_12_1."]}, "run_times": {"this_calculation": ["r²SCAN single point with force-theorem magnetic anisotropy, stopped by an error (28 atoms, 36 k-points, spin-polarised): 43 s on 16 vCPUs (AMD EPYC).", "r²SCAN single point, 2 runs (28 atoms, spin-polarised): 17 s (36 k-points) and 66 s (5×5×5 k-mesh) on 16 vCPUs (AMD EPYC).", "pymatgen, Ewald sums of magnetic dipoles: 1 s on 4 vCPUs (AMD EPYC).", "Together these used 34 vCPU-minutes."]}}